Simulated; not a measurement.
{"material": "amorphous SiO₂/largely crystalline HfO₂ with an oxide layer of 50% Ag and 50% Dy", "family": "dipole layers between amorphous silica and largely crystalline hafnia", "design": {"dopant": "Ag", "codopant": "Dy", "share": 50}, "added_cations_1e14_per_cm2": {"Ag": 3.63, "Dy": 3.63}, "method": "Learned potentials made this structure. NEP89 quenched the two films, and PET-MAD relaxed them, and then, with every mass set to 25 u, melted the middle of the stack at 5000 K, held it at 3200 K for 4.5 ps, cooled it to 1400 K in 9 ps and then to 100 K, and relaxed it. r²SCAN in our DFT code at 500 eV (PAW, Γ point, dipole correction) then relaxed it for up to 12 steps, towards 0.12 eV/Å. Atoms tagged 0 stayed where the potentials put them, and those tagged 2 moved as one body. The undoped stacks' and crystalline oxides' values were calculated beforehand in our DFT code, with the same PAW files. A threshold shift is the vacuum step of a blank, which is the same stack with a layer of HfO₂, less this stack's. The learned potential is poor for open 4f shells, so it melted Y in place of Dy, and only the DFT relaxation tells the two apart. There Dy is trivalent, with its 4f electrons held in the core, so their levels are left out of the gap.", "check_against_measurements": "This method missed its check: for six elements, differences between mean shifts were 0.32 V off, where 0.25 was allowed and predicting no change gives 0.44. That supports a large change's direction, and not its size. The other quantities are unchecked. No measured shift was compared for Ag. Measured with Dy alone, in other stacks: about −0.25 V from a 1 nm cap, of which an unknown share reached the interface (Van Elshocht et al., Journal of Vacuum Science and Technology B 27, 209, 2009).", "limits": "There is no silicon channel, gate metal or fixed charge, and the layer was put at the interface by hand. The potentials have no explicit long-range electrostatics. PET-MAD's energies favour large dipoles more than r²SCAN's do, so it probably exaggerates differences between layers. The slab's free faces can set its gap. The melt's height is fixed by an assumed volume for each oxide, which the added thickness mostly repeats.", "note": "This is one small glass. Its step scatters from glass to glass by 0.6 to 1.2 V, depending on the layer, so only the mean of many is a prediction. A state's shares are as our DFT code divides it among the atoms, and another division would give other shares.", "caution": "Some of these results are doubtful; see the notes after them.", "zero_of_the_shifts": "The blank only adds HfO₂ to HfO₂, which should shift nothing, yet its vacuum step lies 0.26 ± 0.05 V from that of the stack with no layer, for an unknown cause. So the zero of these shifts is unsure by about that much, and those from the blank were mostly more negative than the measured ones.", "threshold_shift_of_all_cells_V": {"mean": -0.834, "standard_error": 0.084, "cells": 120, "mean_from_the_stack_with_no_layer": -0.566}, "r2SCAN": {"vacuum_step_hafnia_less_silica_eV": 0.032, "slab_gap_eV": 2.844, "highest_filled_state_shares": {"O": 0.53, "Si": 0.0, "Hf": 0.01, "Ag": 0.44, "Dy": 0.01}, "lowest_empty_state_shares": {"O": 0.47, "Si": 0.06, "Hf": 0.01, "Ag": 0.44, "Dy": 0.02}, "threshold_shift_V": -1.086, "largest_force_left_eV_per_angstrom": 0.12, "dopants": {"Ag": {"effective_coordination_number": 3.47, "oxygen_bond_angstrom": 2.329, "share_of_its_oxygens_on_Si": 0.58, "share_of_its_oxygens_on_Hf": 0.42}, "Dy": {"effective_coordination_number": 4.65, "oxygen_bond_angstrom": 2.23, "share_of_its_oxygens_on_Si": 0.3, "share_of_its_oxygens_on_Hf": 0.75}}, "Si_O_Si_bridges": 44, "oxygens_on_one_Si": 8, "O_O_bonds": 0}, "structure_from_the_learned_potentials": {"cell_angstrom": [10.5, 10.5, 29.0], "elements": "O Si O O O Si Si Si Si O O Si O O Si O O Si O O O Si O O O O O Si Si Si O O O O O Si O Si O Si O O O Si Si O O O Si Si O O Si O Si O O O O O O Si O O Si O O O O O O Si Hf O O Hf O Hf O Hf O O Hf O Hf O O O O O Hf Hf Hf O O Hf O O O Hf O Hf O Hf O O O O Hf Hf Hf Hf O Hf O O O Hf O O O O O Hf O Hf O O O O Hf O O O O Hf O O O O O Hf O O Ag Dy O O O O Dy Ag Ag Dy O O O O Dy Ag", "tags": "0001011010000111101011011110001101000101110000011001111010000110010101112222112111222211111122212211222211112211122221122121221111122111212222111111111111111111", "positions_angstrom": [[9.705, 2.914, 5.39], [5.353, 4.503, 6.801], [2.316, 9.972, 5.915], [6.305, 3.317, 10.516], [0.91, 6.389, 7.73], [0.174, 7.58, 14.442], [6.19, 9.064, 10.858], [0.956, 6.766, 6.131], [1.753, 7.182, 11.794], [6.154, 0.969, 7.996], [7.594, 1.298, 5.828], [10.492, 2.656, 8.54], [0.578, 3.699, 7.445], [7.726, 8.332, 10.585], [4.965, 2.545, 11.051], [1.43, 7.192, 10.184], [2.285, 10.205, 10.256], [9.18, 1.547, 6.166], [5.597, 8.113, 9.585], [6.654, 5.392, 6.421], [1.37, 3.438, 11.646], [2.45, 10.011, 11.849], [1.204, 1.643, 8.918], [0.999, 10.402, 12.57], [1.369, 8.407, 15.091], [5.554, 1.797, 12.34], [9.53, 4.523, 12.295], [7.882, 5.614, 7.427], [3.874, 9.891, 6.451], [2.011, 6.292, 8.916], [0.449, 7.34, 12.78], [6.595, 5.951, 10.284], [5.508, 2.968, 6.284], [2.502, 5.784, 12.098], [10.183, 0.298, 5.817], [0.75, 9.684, 6.38], [4.953, 0.424, 5.748], [7.018, 7.321, 9.476], [9.308, 1.839, 7.765], [2.543, 4.437, 11.182], [10.197, 10.479, 10.33], [3.945, 3.733, 11.476], [0.666, 5.363, 5.308], [6.073, 1.426, 6.43], [3.725, 6.947, 6.613], [9.153, 5.271, 6.582], [5.13, 4.514, 8.422], [2.309, 4.853, 9.618], [10.253, 3.384, 11.448], [10.303, 4.247, 6.123], [4.221, 5.457, 6.156], [9.936, 3.385, 9.86], [1.0, 0.091, 9.334], [5.768, 10.459, 10.204], [6.35, 4.537, 9.512], [3.804, 10.355, 8.015], [9.828, 1.955, 12.096], [2.442, 7.147, 5.677], [4.506, 8.368, 6.376], [0.769, 9.697, 8.013], [0.193, 8.203, 5.914], [8.832, 9.977, 14.363], [5.89, 9.154, 12.409], [7.91, 7.113, 8.077], [4.909, 0.551, 8.965], [2.725, 8.432, 12.116], [7.689, 4.542, 8.648], [4.25, 1.803, 9.785], [3.37, 6.848, 8.21], [3.419, 0.377, 12.755], [9.189, 8.366, 14.534], [10.063, 0.372, 11.901], [0.872, 6.481, 23.253], [0.863, 2.479, 21.685], [0.871, 5.004, 21.87], [4.369, 1.227, 23.266], [2.597, 1.38, 19.345], [0.732, 0.572, 19.792], [2.621, 5.33, 23.686], [10.228, 1.33, 16.879], [4.32, 4.038, 17.77], [3.847, 8.77, 18.25], [6.119, 3.89, 22.159], [6.121, 0.079, 23.692], [0.868, 1.224, 23.265], [7.867, 10.257, 21.871], [1.288, 3.675, 17.88], [2.688, 3.925, 20.128], [10.321, 6.56, 19.11], [2.615, 6.193, 19.06], [5.384, 0.237, 13.704], [2.94, 2.484, 17.728], [7.87, 6.48, 23.256], [4.366, 7.728, 21.678], [0.869, 10.259, 21.864], [7.833, 2.919, 19.308], [2.618, 2.521, 23.64], [7.865, 2.48, 21.68], [8.515, 0.265, 17.261], [7.931, 9.928, 19.034], [6.122, 7.77, 23.633], [7.869, 1.228, 23.264], [4.37, 10.255, 21.877], [2.619, 3.888, 22.164], [9.51, 4.24, 20.074], [1.888, 1.53, 16.285], [2.428, 9.52, 20.126], [9.701, 9.593, 20.058], [6.119, 9.142, 22.161], [9.618, 9.145, 22.15], [6.454, 0.924, 16.708], [4.366, 4.99, 19.553], [7.152, 2.659, 17.404], [4.37, 6.475, 23.261], [2.613, 7.773, 23.631], [9.612, 2.524, 23.642], [7.865, 7.73, 21.671], [1.0, 4.848, 19.384], [7.028, 1.114, 19.438], [9.62, 5.335, 23.684], [4.369, 5.004, 21.87], [10.095, 0.255, 15.042], [9.62, 7.775, 23.621], [4.221, 10.388, 19.385], [4.366, 2.476, 21.68], [2.618, 9.141, 22.156], [6.113, 3.814, 20.052], [7.838, 4.967, 18.246], [7.866, 7.822, 18.622], [5.955, 9.308, 19.992], [5.676, 7.859, 18.269], [9.621, 0.08, 23.681], [6.12, 5.328, 23.684], [6.385, 9.57, 17.486], [5.709, 6.607, 16.724], [8.36, 6.172, 19.663], [2.615, 0.078, 23.685], [9.634, 2.886, 15.959], [7.869, 5.007, 21.868], [0.872, 7.729, 21.667], [6.116, 2.521, 23.635], [9.618, 3.892, 22.165], [4.617, 1.117, 17.803], [0.81, 10.168, 18.017], [8.421, 7.292, 16.486], [9.409, 4.385, 14.551], [4.164, 9.854, 14.981], [7.369, 4.819, 14.782], [5.811, 6.381, 19.61], [10.348, 6.197, 15.172], [1.587, 8.11, 18.72], [6.503, 3.401, 13.516], [8.758, 6.613, 11.866], [6.33, 4.534, 16.631], [7.306, 10.378, 14.765], [8.897, 10.148, 12.714], [5.528, 1.723, 15.134], [9.844, 1.785, 18.976], [2.073, 10.421, 14.82], [4.769, 7.943, 15.439]]}, "structure_after_r2SCAN": {"cell_angstrom": [10.5, 10.5, 29.0], "elements": "O Si O O O Si Si Si Si O O Si O O Si O O Si O O O Si O O O O O Si Si Si O O O O O Si O Si O Si O O O Si Si O O O Si Si O O Si O Si O O O O O O Si O O Si O O O O O O Si Hf O O Hf O Hf O Hf O O Hf O Hf O O O O O Hf Hf Hf O O Hf O O O Hf O Hf O Hf O O O O Hf Hf Hf Hf O Hf O O O Hf O O O O O Hf O Hf O O O O Hf O O O O Hf O O O O O Hf O O Ag Dy O O O O Dy Ag Ag Dy O O O O Dy Ag", "tags": "0001011010000111101011011110001101000101110000011001111010000110010101112222112111222211111122212211222211112211122221122121221111122111212222111111111111111111", "positions_angstrom": [[9.705, 2.914, 5.39], [5.353, 4.503, 6.801], [2.316, 9.972, 5.915], [6.247, 3.308, 10.511], [0.91, 6.389, 7.73], [-0.029, 7.283, 14.409], [6.104, 8.997, 10.805], [0.956, 6.766, 6.131], [1.677, 7.107, 11.81], [6.154, 0.969, 7.996], [7.594, 1.298, 5.828], [10.492, 2.656, 8.54], [0.578, 3.699, 7.445], [7.66, 8.316, 10.602], [4.898, 2.522, 11.015], [1.411, 7.164, 10.188], [2.227, 10.153, 10.259], [9.18, 1.547, 6.166], [5.581, 8.069, 9.489], [6.654, 5.392, 6.421], [1.263, 3.46, 11.647], [2.327, 9.952, 11.855], [1.204, 1.643, 8.918], [0.857, 10.274, 12.54], [1.135, 8.022, 15.229], [5.465, 1.684, 12.247], [9.34, 4.408, 12.286], [7.882, 5.614, 7.427], [3.874, 9.891, 6.451], [2.011, 6.292, 8.916], [0.367, 7.155, 12.773], [6.604, 5.936, 10.294], [5.508, 2.968, 6.284], [2.5, 5.746, 12.084], [10.183, 0.298, 5.817], [0.75, 9.684, 6.38], [4.953, 0.424, 5.748], [7.023, 7.307, 9.473], [9.308, 1.839, 7.765], [2.474, 4.405, 11.171], [10.128, 10.48, 10.273], [3.861, 3.671, 11.468], [0.666, 5.363, 5.308], [6.073, 1.426, 6.43], [3.725, 6.947, 6.613], [9.153, 5.271, 6.582], [5.13, 4.514, 8.422], [2.284, 4.836, 9.6], [10.15, 3.331, 11.447], [10.303, 4.247, 6.123], [4.221, 5.457, 6.156], [9.891, 3.36, 9.847], [0.963, 0.091, 9.336], [5.746, 10.422, 10.182], [6.348, 4.531, 9.514], [3.804, 10.355, 8.015], [9.768, 1.877, 12.08], [2.442, 7.147, 5.677], [4.506, 8.368, 6.376], [0.769, 9.697, 8.013], [0.193, 8.203, 5.914], [8.62, 9.684, 14.2], [5.657, 8.992, 12.312], [7.91, 7.113, 8.077], [4.909, 0.551, 8.965], [2.598, 8.384, 12.187], [7.689, 4.542, 8.648], [4.214, 1.799, 9.732], [3.37, 6.848, 8.21], [3.269, 0.336, 12.758], [8.959, 8.041, 14.285], [9.947, 0.286, 11.865], [0.436, 5.634, 22.895], [0.428, 1.632, 21.327], [0.436, 4.158, 21.511], [3.934, 0.38, 22.908], [2.179, 0.586, 19.226], [0.311, -0.228, 19.529], [2.186, 4.484, 23.327], [9.91, 0.876, 16.729], [3.938, 3.44, 17.536], [3.463, 8.124, 17.786], [5.683, 3.044, 21.801], [5.686, -0.768, 23.334], [0.432, 0.377, 22.907], [7.432, 9.411, 21.513], [0.734, 2.963, 17.689], [2.302, 3.162, 19.721], [9.914, 5.882, 18.668], [2.202, 5.529, 18.772], [5.205, 0.111, 13.624], [2.555, 1.934, 17.787], [7.434, 5.633, 22.898], [3.931, 6.881, 21.32], [0.434, 9.412, 21.506], [7.415, 2.279, 19.02], [2.183, 1.674, 23.282], [7.429, 1.634, 21.322], [8.208, -0.353, 16.976], [7.58, 9.236, 18.663], [5.686, 6.923, 23.275], [7.433, 0.382, 22.906], [3.935, 9.408, 21.519], [2.184, 3.042, 21.806], [9.092, 3.562, 19.738], [1.58, 1.044, 16.236], [1.989, 8.632, 19.736], [9.281, 8.798, 19.715], [5.684, 8.295, 21.803], [9.183, 8.298, 21.792], [6.062, 0.356, 16.619], [3.95, 4.434, 19.292], [6.942, 2.074, 17.1], [3.935, 5.628, 22.902], [2.178, 6.926, 23.273], [9.176, 1.678, 23.284], [7.43, 6.883, 21.313], [0.55, 4.239, 19.132], [6.564, 0.426, 18.92], [9.185, 4.489, 23.325], [3.933, 4.157, 21.512], [9.929, -0.174, 14.893], [9.184, 6.929, 23.263], [3.755, 9.636, 19.111], [3.931, 1.63, 21.322], [2.183, 8.294, 21.798], [5.667, 3.093, 19.725], [7.346, 4.318, 17.958], [7.466, 7.156, 18.216], [5.523, 8.589, 19.617], [5.294, 7.199, 17.856], [9.185, -0.766, 23.323], [5.684, 4.482, 23.326], [6.062, 8.89, 17.077], [5.199, 5.943, 16.304], [7.967, 5.543, 19.286], [2.179, -0.768, 23.326], [9.289, 2.34, 15.667], [7.434, 4.161, 21.51], [0.436, 6.883, 21.309], [5.681, 1.675, 23.277], [9.182, 3.046, 21.806], [4.179, 0.499, 17.632], [0.446, 9.55, 17.687], [7.645, 6.691, 15.882], [9.274, 4.043, 14.523], [4.097, 9.591, 14.899], [7.239, 4.581, 14.705], [5.419, 5.75, 19.234], [10.153, 5.892, 15.111], [1.253, 7.448, 18.034], [6.503, 3.233, 13.321], [8.305, 6.487, 12.315], [5.876, 3.791, 16.294], [7.084, 10.092, 14.548], [8.736, 10.026, 12.573], [5.314, 1.552, 15.082], [9.416, 1.054, 18.807], [1.923, 10.019, 14.84], [4.642, 7.526, 14.969]]}, "notes_on_the_results": {"known_limit": "Where our DFT code holds a lanthanide's 4f shell in the core, it uses pslibrary's PAW files with an added f projector. That projector was set by agreement with VASP, so a repeat in VASP isn't wholly independent. "}, "run_times": ["melt and quench of 2 cells with the learned potential PET-MAD, 64 runs (160 atoms): 2,062 to 4,887 s each on 4 vCPUs (AMD EPYC, Intel Xeon).", "r²SCAN relaxation in our DFT code, 120 runs (160 atoms): 135 to 909 s each on 16 vCPUs (AMD EPYC, Intel Xeon).", "HSE06 single point in our DFT code, 3 runs (160 atoms): 547 to 818 s each on 16 vCPUs (AMD EPYC)."]}